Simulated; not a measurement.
{"formula": "Co3Ti(PO4)4", "space_group": "Pm", "property": "magnetic ground state among collinear orders", "method": {"name": "r²SCAN+U (U = 2.3 eV on Co and 1.4 eV on Ti)", "program": "dft", "known_error": "On oxides and halides with a U in our tests, it told rightly whether a magnet has a net moment or is an antiferromagnet in 158 of 184, missed measured ordered moments by 0.3 μB on average, and gave an order to 10 of 11 that really have none. Its competing phases and elements may have used any of our builds. Put on one zero, their energies agreed within 0.13 meV per atom in nine of ten, but about one magnetic run in fifty ended in another state."}, "notes": ["The moments are spins alone, and a site's is that within a sphere whose radius is about 0.4 of its atom's shortest bond.", "A label such as Co1 counts that element's sites, in the structure's order.", "In our tests on oxides, the gap in r²SCAN with a U missed measured ones by 0.5 eV on average, and was about as often too wide as too narrow."], "caution": "Some of these results are doubtful; see the notes after them.", "structure": {"cell": {"a": 4.798, "b": 5.805, "c": 9.795, "beta": 91.22}, "sites": [["Co", "1a", 0, 0, 0], ["Co", "1a", 0.4038, 0, 0.4971], ["Co", "1b", 0.5221, 0.5, 0.0486], ["Ti", "1b", 0.9136, 0.5, 0.5501], ["P", "1a", 0.5546, 0, 0.1781], ["P", "1a", 0.8836, 0, 0.6831], ["P", "1b", 0.0693, 0.5, 0.8716], ["P", "1b", 0.3316, 0.5, 0.3665], ["O", "1a", 0.1921, 0, 0.6672], ["O", "1a", 0.2395, 0, 0.1509], ["O", "1a", 0.6189, 0, 0.3279], ["O", "1a", 0.8075, 0, 0.8348], ["O", "1b", 0.1216, 0.5, 0.7163], ["O", "1b", 0.2897, 0.5, 0.2143], ["O", "1b", 0.6406, 0.5, 0.4069], ["O", "1b", 0.7571, 0.5, 0.8896], ["O", "2c", 0.1791, 0.299, 0.4408], ["O", "2c", 0.2217, 0.2943, 0.9415], ["O", "2c", 0.6986, 0.207, 0.1031], ["O", "2c", 0.7378, 0.2098, 0.6097]], "relaxed_in": "r²SCAN+U (U = 2.3 eV on Co and 1.4 eV on Ti)", "starting_structure": "a calculated one from the Alexandria database"}, "values": {"magnetic_order": "antiferromagnetic", "kind_of_order_is_decided_in_this_method": false, "net_moment_μB_per_formula_unit": 0.0, "site_moments_μB": {"Co1": [2.96, -2.96], "Co2": [2.58, -2.58], "Co3": [3.03, -3.03], "O2": [0.15, -0.15], "O4": [0.15, -0.15], "O6": [0.06, -0.06], "O8": [0.09, -0.09], "O11": [0.06, -0.06]}, "list_of_orders": [{"order": "spins opposed in half of the Co1–Co3 pairs at 3.78 Å, half at 3.83 Å, all of the Co1–Co2 pairs at 5.14 Å and all at 5.30 Å", "energy_meV_per_magnetic_atom": -18.6}, {"order": "spins opposed in half of the Co1–Co3 pairs at 3.78 Å, half at 3.83 Å, none of the Co1–Co2 pairs at 5.14 Å and all at 5.30 Å", "energy_meV_per_magnetic_atom": -18.5}, {"order": "the ground state's order (spins opposed in all of the Co1–Co3 pairs at 3.78 Å, all at 3.83 Å, none of the Co1–Co2 pairs at 5.14 Å and all at 5.30 Å)", "energy_meV_per_magnetic_atom": -18.3}, {"order": "parallel spins", "energy_meV_per_magnetic_atom": 0}]}, "ground_state": {"method": "r²SCAN+U", "program": "dft", "energy_above_hull_meV_per_atom": 47}, "notes_on_the_results": {"notes": ["By their coarse meshes of k-points, the list's energies can be several meV off.", "Spins are opposed in all of the Co1–Co3 pairs at 3.74 Å and in all at 3.86 Å.", "This is the lowest state found from 25 collinear starts. The list's distances and energies, per Co, are from rougher runs with fewer k-points, on the structure relaxed from parallel spins. With the two compared states relaxed and with the full k-points, this state lies 44 meV per Co below parallel spins. The order that is lowest in the list has no final run to set against this one, so the pattern of the opposed spins is in doubt. The list leaves out further states, from −17.7 up.", "This order ends lower than in the list, after a relaxation that strains the crystal by up to 1.2% and shifts atoms by up to 0.08 Å.", "The electrons with a U may settle in several states, and this is the lowest that a search found in this cell."]}}